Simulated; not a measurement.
{"formula": "Mg7Si4O14(OH)2", "space_group": "C2", "property": "relaxed structure and ground state", "method": {"name": "revPBE+D3", "program": "dft", "in_general": "The crystal is relaxed with density functional theory in a plane-wave PAW code, using revPBE+D3, with spin. That is revPBE, a GGA functional, with the D3(BJ) correction for dispersion forces. DFT starts from a learned potential's guess (PET-MAD or PET-OMat) where that lies near the starting structure, and from the starting structure too where the guess goes far. A few collinear magnetic orders are tried wherever a moment survives, and the relaxation keeps the starting symmetry unless such an order lowers it. All this is at 0 K, for perfectly ordered crystals, without zero-point energy, spin–orbit coupling or a Hubbard U.", "caveats": ["Real hydrous wadsleyite has its Mg vacancies mostly on one site, at random, with H on the O beside them. This is an ordered model of it."]}, "values": {"volume_Å3_per_atom": 9.34, "density_g_per_cm3": 3.31, "formation_energy_eV_per_atom": -2.615, "band_gap_eV": 4.61, "least_direct_gap_eV": 4.61, "magnetic_order": "none"}, "structure": {"cell": {"a": 10.221, "b": 11.622, "c": 5.678, "beta": 126.55}, "sites": [["Mg", "2a", 0, 0, 0], ["Mg", "2a", 0, 0.267, 0], ["Mg", "2b", 0, -0.0087, 0.5], ["Mg", "4c", 0.2209, 0.6332, 0.9807], ["Mg", "4c", 0.2269, 0.3767, -0.0545], ["H", "4c", 0.0701, 0.169, 0.4159], ["Si", "4c", 0.1372, 0.504, 0.3814], ["Si", "4c", 0.1342, 0.76, 0.3897], ["O", "4c", 0.0114, 0.398, 0.2544], ["O", "4c", 0.0031, 0.8677, 0.2508], ["O", "4c", 0.0166, 0.1288, 0.7652], ["O", "4c", 0.0331, 0.6316, 0.2852], ["O", "4c", 0.249, 0.5055, 0.2582], ["O", "4c", 0.2518, 0.5085, 0.7448], ["O", "4c", 0.2447, 0.7524, 0.2705], ["O", "4c", 0.2472, 0.7587, 0.7519]], "relaxed_in": "revPBE+D3", "starting_structure": "a guess, made by putting two H in place of one Mg in eight in wadsleyite from the Crystallography Open Database", "before_relaxation": {"space_group": "C2", "cell": {"a": 10.033, "b": 11.438, "c": 5.7, "beta": 124.62}, "sites": [["Mg", "2a", 0, 0, 0], ["Mg", "2a", 0, 0.245, 0], ["Mg", "2b", 0, 0, 0.5], ["Mg", "4c", 0.2203, 0.6225, 0.9703], ["Mg", "4c", 0.25, 0.3725, 0], ["H", "4c", 0.0591, 0.1629, 0.3849], ["Si", "4c", 0.1331, 0.4923, 0.3831], ["Si", "4c", 0.1331, 0.7527, 0.3831], ["O", "4c", 0.0054, 0.3827, 0.2554], ["O", "4c", 0.0054, 0.8623, 0.2554], ["O", "4c", 0.0331, 0.1225, 0.7831], ["O", "4c", 0.0331, 0.6225, 0.2831], ["O", "4c", 0.2425, 0.4951, 0.2538], ["O", "4c", 0.2425, 0.4951, 0.7312], ["O", "4c", 0.2425, 0.7499, 0.2538], ["O", "4c", 0.2425, 0.7499, 0.7312]]}}, "notes_on_the_results": {"notes": ["Relaxed Mg₇Si₄O₁₄(OH)₂: space group C2, 29 atoms in the primitive cell, 9.34 Å³ per atom, 3.31 g/cm³", "Neighbours: Mg1, Mg3 and Mg4 have 6 O at 2.03 to 2.16 Å [MgO₆ octahedron, angles 79 to 97°]. Mg2 and Mg5 have 6 O at 2.00 to 2.27 Å [MgO₆ octahedron, uneven bonds, angles 81 to 108°]. H has 1 O at 0.99 Å, and faces 1 O at 1.92 Å (O–H···O 169°). Si1 and Si2 have 4 O at 1.61 to 1.71 Å [SiO₄ tetrahedron, angles 102 to 114°]. O1 and O7 have 1 Si at 1.61 to 1.63 Å and 2 Mg at 2.00 to 2.05 Å. O2, O5, O6 and O8 have 1 Si at 1.65 to 1.66 Å and 3 Mg at 2.01 to 2.27 Å. O3 has 1 H at 0.99 Å and 4 Mg (1 at 2.08, 1 at 2.13 and 2 at 2.16 Å). O4 has 2 Si at 1.71 Å (121° apart) and 1 Mg at 2.09 Å. The shortest Mg–Mg distance is 2.82 Å, Si–Si 2.98 Å and Mg–Si 3.13 Å.", "DFT ends in this structure both from the starting structure and from a learned potential's guess.", "Formation energy: −2.615 eV per atom, from hcp Mg (space group P6_3/mmc), H₂ molecules, Si (space group Fd-3m) and O₂ molecules.", "Magnetism: no moments survive from a start with parallel spins.", "Band gap (revPBE+D3): 4.61 eV, direct, at Γ."]}, "run_times": {"this_calculation": ["The learned potential PET-MAD, first guess at the structure, which DFT may not use (29 atoms): 25 s on 4 vCPUs (AMD EPYC).", "revPBE+D3 single point, 2 runs (29 atoms, 36 k-points, spin-polarised): 31 to 32 s each on 4 vCPUs (Intel Xeon).", "revPBE+D3 single point (29 atoms, 168 k-points): 20 s on 16 vCPUs (AMD EPYC).", "revPBE+D3 relaxation (29 atoms, 36 k-points, 5 steps): 12 s on 16 vCPUs (Intel Xeon).", "revPBE+D3 relaxation (29 atoms, 24 k-points, 6 steps): 11 s on 4 vCPUs (AMD EPYC).", "revPBE+D3 single point with band energies (29 atoms, 36 k-points, bands at 65 k-points): 15 s on 16 vCPUs (Intel Xeon).", "revPBE+D3 single point with band energies (29 atoms, 36 k-points, bands at 23 k-points): 25 s on 4 vCPUs (Intel Xeon).", "s-dftd3, D3 dispersion energies at several volumes (29 atoms): 2 s on 4 vCPUs (AMD EPYC).", "Together these used 21 vCPU-minutes."]}}